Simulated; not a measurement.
{"series": "Core levels after adsorption of aromatic rings on dried amorphous SiO₂, with strained, exposed Si and 1.4 free OH per nm²", "what_changes": "the ring", "about": "These values are gathered from the members' own records, and the series may have further members that aren't given here. A pair of members is compared in the methods that have both. The methods disagree on it if two put it in opposite orders, each by more than any stated margin, and it's otherwise too close to tell if one is within that margin. Signs are counted likewise. A percentage is null where the mean size is within the margin. Agreement between methods doesn't show that they're right.", "quantities": [{"quantity": "N 1s binding energy from the clean face's vacuum level, in eV", "methods_and_checks": ["Plane-wave PAW DFT in VASP 6.6.1, as the difference of total energies with and without a core hole, corrected on a surface for the hole's periodic images. Each functional takes the same structure, which r²SCAN+rVV10 in our DFT code relaxed, mostly from a learned potential's proposal. Each element's binding energies are tied to one measured line, so the functionals' agreement on their size shows little, and it's their changes between members that test them. The runs have a frozen core, and on our test molecules r²SCAN's 2p shifts of Al, Si, P and S were on average 6 to 7% larger than all-electron PySCF's, by up to 0.6 eV, and some metals' were off by as large a share or more. A small shift whose initial- and final-state parts nearly cancel can be off by a larger one. A member with unlike atoms of an element gives the sort that its note names. Unless the quantity names an element, that atom can be of another element from one member to the next, as the one that binds comes first. Outside metals each face has its own zero, its vacuum level, so a change of binding energy between faces includes that of their potentials, and spectra wouldn't show it as it stands. Members can differ in their site and coverage, and their own records have the known errors."], "members": [{"member": "pyridine", "note": "1s of N in pyridine, bonded to 2 C, and to Si of the surface; its sort is unchecked against measurements", "r²SCAN": 407.01, "HSE06": 407.09, "PBEsol": 407.06}, {"member": "pyrrole", "note": "1s of N in pyrrole, bonded to H and 2 C; its sort is unchecked against measurements", "r²SCAN": 407.2, "HSE06": 407.28, "PBEsol": 407.2}, {"member": "imidazole", "note": "1s of N in imidazole, bonded to 2 C, and to Si of the surface; its sort is unchecked against measurements", "r²SCAN": 407.02, "HSE06": 407.1, "PBEsol": 407.07}, {"member": "triazole", "note": "1s of N in triazole, bonded to 2 C, and to Si of the surface; its sort is unchecked against measurements", "r²SCAN": 407.36, "HSE06": 407.43, "PBEsol": 407.4}, {"member": "benzotriazole", "note": "1s of N in benzotriazole, bonded to N and C, and to Si of the surface; its sort is unchecked against measurements", "r²SCAN": 407.56, "HSE06": 407.73, "PBEsol": 407.59}], "agreement": {"margin": 0.1, "all methods": {"on_each_member's_sign": {"agree": 5, "disagree": 0}, "on_each_pair's_order": {"agree": 9, "disagree": 0, "too_close_to_tell": 1}}, "HSE06 against r²SCAN": {"on_each_member's_sign": {"agree": 5, "disagree": 0}, "on_each_pair's_order": {"agree": 9, "disagree": 0, "too_close_to_tell": 1}, "mean_difference": 0.096, "mean_absolute_difference_as_percent_of_the_mean_size": 0.0, "mean_absolute_difference_in_changes_between_members_as_percent_of_their_mean_size": 13.9}, "PBEsol against r²SCAN": {"on_each_member's_sign": {"agree": 5, "disagree": 0}, "on_each_pair's_order": {"agree": 9, "disagree": 0, "too_close_to_tell": 1}, "mean_difference": 0.034, "mean_absolute_difference_as_percent_of_the_mean_size": 0.0, "mean_absolute_difference_in_changes_between_members_as_percent_of_their_mean_size": 8.3}}}, {"quantity": "shift of the named atom's line from the free molecule's, in eV", "methods_and_checks": ["Plane-wave PAW DFT in VASP 6.6.1, as the difference of total energies with and without a core hole, corrected on a surface for the hole's periodic images. Each functional takes the same structure, which r²SCAN+rVV10 in our DFT code relaxed, mostly from a learned potential's proposal. Each element's binding energies are tied to one measured line, so the functionals' agreement on their size shows little, and it's their changes between members that test them. The runs have a frozen core, and on our test molecules r²SCAN's 2p shifts of Al, Si, P and S were on average 6 to 7% larger than all-electron PySCF's, by up to 0.6 eV, and some metals' were off by as large a share or more. A small shift whose initial- and final-state parts nearly cancel can be off by a larger one. A member with unlike atoms of an element gives the sort that its note names. Unless the quantity names an element, that atom can be of another element from one member to the next, as the one that binds comes first. Outside metals each face has its own zero, its vacuum level, so a change of binding energy between faces includes that of their potentials, and spectra wouldn't show it as it stands. Members can differ in their site and coverage, and their own records have the known errors."], "members": [{"member": "pyridine", "note": "1s of N in pyridine, bonded to 2 C, and to Si of the surface; counted from free pyridine's N bonded to 2 C; its sort is unchecked against measurements", "r²SCAN": 2.43, "HSE06": 2.47, "PBEsol": 2.37}, {"member": "pyrrole", "note": "1s of C in pyrrole, bonded to H, N and C, and to Si of the surface; counted from free pyrrole's C bonded to H, N and C; its sort is unchecked against measurements", "r²SCAN": 1.33, "HSE06": 1.34, "PBEsol": 1.31}, {"member": "imidazole", "note": "1s of N in imidazole, bonded to 2 C, and to Si of the surface; counted from free imidazole's N bonded to 2 C; its sort is unchecked against measurements", "r²SCAN": 2.69, "HSE06": 2.72, "PBEsol": 2.62}, {"member": "triazole", "note": "1s of N in triazole, bonded to 2 C, and to Si of the surface; counted from free triazole's N bonded to 2 C; its sort is unchecked against measurements", "r²SCAN": 2.35, "HSE06": 2.39, "PBEsol": 2.29}, {"member": "benzotriazole", "note": "1s of N in benzotriazole, bonded to N and C, and to Si of the surface; counted from free benzotriazole's N bonded to N and C; its sort is unchecked against measurements", "r²SCAN": 2.38, "HSE06": 2.42, "PBEsol": 2.33}], "agreement": {"margin": 0.1, "all methods": {"on_each_member's_sign": {"agree": 5, "disagree": 0}, "on_each_pair's_order": {"agree": 7, "disagree": 0, "too_close_to_tell": 3}}, "HSE06 against r²SCAN": {"on_each_member's_sign": {"agree": 5, "disagree": 0}, "on_each_pair's_order": {"agree": 7, "disagree": 0, "too_close_to_tell": 3}, "mean_difference": 0.032, "mean_absolute_difference_as_percent_of_the_mean_size": 1.4, "mean_absolute_difference_in_changes_between_members_as_percent_of_their_mean_size": 2.5}, "PBEsol against r²SCAN": {"on_each_member's_sign": {"agree": 5, "disagree": 0}, "on_each_pair's_order": {"agree": 7, "disagree": 0, "too_close_to_tell": 3}, "mean_difference": -0.052, "mean_absolute_difference_as_percent_of_the_mean_size": 2.3, "mean_absolute_difference_in_changes_between_members_as_percent_of_their_mean_size": 3.9}}}, {"quantity": "C 1s binding energy from the clean face's vacuum level, in eV", "methods_and_checks": ["Plane-wave PAW DFT in VASP 6.6.1, as the difference of total energies with and without a core hole, corrected on a surface for the hole's periodic images. Each functional takes the same structure, which r²SCAN+rVV10 in our DFT code relaxed, mostly from a learned potential's proposal. Each element's binding energies are tied to one measured line, so the functionals' agreement on their size shows little, and it's their changes between members that test them. The runs have a frozen core, and on our test molecules r²SCAN's 2p shifts of Al, Si, P and S were on average 6 to 7% larger than all-electron PySCF's, by up to 0.6 eV, and some metals' were off by as large a share or more. A small shift whose initial- and final-state parts nearly cancel can be off by a larger one. A member with unlike atoms of an element gives the sort that its note names. Unless the quantity names an element, that atom can be of another element from one member to the next, as the one that binds comes first. Outside metals each face has its own zero, its vacuum level, so a change of binding energy between faces includes that of their potentials, and spectra wouldn't show it as it stands. Members can differ in their site and coverage, and their own records have the known errors."], "members": [{"member": "pyridine", "note": "1s of C in pyridine, bonded to H, N and C; its own record has a doubt; its sort is unchecked against measurements. Its energy was slow to settle, probably as electrons drifted into a level that the hole pulls down, so every functional's value may include some or all of that transfer.", "r²SCAN": 292.7, "HSE06": 292.83, "PBEsol": 292.66}, {"member": "pyrrole", "note": "1s of C in pyrrole, bonded to H, N and C, and to Si of the surface; its sort is unchecked against measurements", "r²SCAN": 292.09, "HSE06": 292.15, "PBEsol": 292.15}, {"member": "imidazole", "note": "1s of C in imidazole, bonded to H, C and N; its sort is unchecked against measurements", "r²SCAN": 292.65, "HSE06": 292.73, "PBEsol": 292.65}, {"member": "triazole", "note": "1s of C in triazole, bonded to H and 2 N; the mean of 1 at 293.75 and 1 at 294.30 in r²SCAN; its own record has a doubt; its sort is unchecked against measurements. At least one line's energy was slow to settle, probably as electrons drifted into a level that the hole pulls down, so every functional's value may include some or all of that transfer.", "r²SCAN": 294.03, "HSE06": 294.2, "PBEsol": 293.95}, {"member": "benzotriazole", "note": "1s of C in benzotriazole, bonded to N and 2 C; the mean of 1 at 292.69 and 1 at 293.13 in r²SCAN; its sort is unchecked against measurements", "r²SCAN": 292.91, "HSE06": 293.03, "PBEsol": 292.93}], "agreement": {"margin": 0.1, "all methods": {"on_each_member's_sign": {"agree": 5, "disagree": 0}, "on_each_pair's_order": {"agree": 9, "disagree": 0, "too_close_to_tell": 1}}, "HSE06 against r²SCAN": {"on_each_member's_sign": {"agree": 5, "disagree": 0}, "on_each_pair's_order": {"agree": 9, "disagree": 0, "too_close_to_tell": 1}, "mean_difference": 0.112, "mean_absolute_difference_as_percent_of_the_mean_size": 0.0, "mean_absolute_difference_in_changes_between_members_as_percent_of_their_mean_size": 6.5}, "PBEsol against r²SCAN": {"on_each_member's_sign": {"agree": 5, "disagree": 0}, "on_each_pair's_order": {"agree": 9, "disagree": 0, "too_close_to_tell": 1}, "mean_difference": -0.008, "mean_absolute_difference_as_percent_of_the_mean_size": 0.0, "mean_absolute_difference_in_changes_between_members_as_percent_of_their_mean_size": 8.2}}}, {"quantity": "shift from the substrate's own line, of a surface atom that the species has changed, in eV", "methods_and_checks": ["Plane-wave PAW DFT in VASP 6.6.1, as the difference of total energies with and without a core hole, corrected on a surface for the hole's periodic images. Each functional takes the same structure, which r²SCAN+rVV10 in our DFT code relaxed, mostly from a learned potential's proposal. Each element's binding energies are tied to one measured line, so the functionals' agreement on their size shows little, and it's their changes between members that test them. The runs have a frozen core, and on our test molecules r²SCAN's 2p shifts of Al, Si, P and S were on average 6 to 7% larger than all-electron PySCF's, by up to 0.6 eV, and some metals' were off by as large a share or more. A small shift whose initial- and final-state parts nearly cancel can be off by a larger one. A member with unlike atoms of an element gives the sort that its note names. Unless the quantity names an element, that atom can be of another element from one member to the next, as the one that binds comes first. Outside metals each face has its own zero, its vacuum level, so a change of binding energy between faces includes that of their potentials, and spectra wouldn't show it as it stands. Members can differ in their site and coverage, and their own records have the known errors."], "members": [{"member": "pyridine", "note": "2p3/2 of surface Si bonded to 4 O, and to N of the species; its sort is unchecked against measurements", "r²SCAN": 0.28, "HSE06": 0.32, "PBEsol": 0.27}, {"member": "pyrrole", "note": "2p3/2 of surface Si bonded to 4 O, and to C of the species; its sort is unchecked against measurements", "r²SCAN": 0.05, "HSE06": 0.07, "PBEsol": 0.09}, {"member": "imidazole", "note": "2p3/2 of surface Si bonded to 4 O, and to N of the species; its sort is unchecked against measurements", "r²SCAN": 0.37, "HSE06": 0.4, "PBEsol": 0.36}, {"member": "triazole", "note": "2p3/2 of surface Si bonded to 4 O, and to N of the species; its sort is unchecked against measurements", "r²SCAN": 0.47, "HSE06": 0.51, "PBEsol": 0.45}, {"member": "benzotriazole", "note": "2p3/2 of surface Si bonded to 4 O, and to N of the species; its sort is unchecked against measurements", "r²SCAN": 0.41, "HSE06": 0.46, "PBEsol": 0.39}], "agreement": {"margin": 0.1, "all methods": {"on_each_member's_sign": {"agree": 4, "disagree": 0, "too_close_to_tell": 1}, "on_each_pair's_order": {"agree": 6, "disagree": 0, "too_close_to_tell": 4}}, "HSE06 against r²SCAN": {"on_each_member's_sign": {"agree": 4, "disagree": 0, "too_close_to_tell": 1}, "on_each_pair's_order": {"agree": 6, "disagree": 0, "too_close_to_tell": 4}, "mean_difference": 0.036, "mean_absolute_difference_as_percent_of_the_mean_size": 11.4, "mean_absolute_difference_in_changes_between_members_as_percent_of_their_mean_size": 7.2}, "PBEsol against r²SCAN": {"on_each_member's_sign": {"agree": 4, "disagree": 0, "too_close_to_tell": 1}, "on_each_pair's_order": {"agree": 6, "disagree": 0, "too_close_to_tell": 4}, "mean_difference": -0.004, "mean_absolute_difference_as_percent_of_the_mean_size": 6.3, "mean_absolute_difference_in_changes_between_members_as_percent_of_their_mean_size": 13.4}}}]}